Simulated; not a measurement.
{"formula": "LaRuIrSi2", "space_group": "I-4m2", "property": "Mössbauer parameters", "of": {"nucleus": "193Ir"}, "method": {"name": "r²SCAN", "program": "dft", "known_error": "These runs use's own PAW data, which differ from the ground state's."}, "notes": ["Spin–orbit coupling is left out, which can move the gradients at and beside Ir. In our tests it moved some heavy elements' by next to nothing, and Bi's in Bi₂Se₃ by over half."], "structure": {"cell": {"a": 4.182, "c": 10.151}, "sites": [["La", "2a", 0, 0, 0], ["Ru", "2c", 0, 0.5, 0.25], ["Ir", "2d", 0, 0.5, 0.75], ["Si", "4e", 0, 0, 0.3648]], "relaxed_in": "r²SCAN", "starting_structure": "a calculated one from the Open Quantum Materials Database"}, "values": {"sites": {"Ir": {"isomer_shift_mm_per_s": 0.15, "quadrupole_splitting_mm_per_s": 1.35, "Vzz_1e21_V_per_m2": 8.76, "asymmetry": 0, "Vzz_axis": "along c"}}}, "ground_state": {"method": "r²SCAN", "program": "dft", "energy_above_hull_meV_per_atom": 0, "magnetic_order": "none"}, "notes_on_the_results": {"notes": ["The parameters are for atoms at rest. Velocities are for the γ ray of 73 keV. The splitting has the sign of eQVzz, for the ground level's tabulated quadrupole moment Q of +751 mb (Stone, IAEA, INDC(NDS)-0833, 2021).", "By Löwdin's projections in the DFT code, Ir's d orbitals hold 8.06 electrons, and dxy + dx²−y² − (dxz + dyz)/2 − dz² is −0.15, with z along the axis of Vzz. These counts move charge from anions to cations, so they compare only between sites with like neighbours, and to about 0.03 electron. A positive imbalance makes Vzz more positive, but uneven p orbitals, which aren't counted, often outweigh it.", "The isomer shift is against Ir metal, from the density at the nucleus by a straight line that is fitted to the measured shifts of 7 sites. So few sites make the known error itself unsure, and five of them are complex ions, which we calculated in salts of our own choice."]}, "run_times": {"this_property": ["r²SCAN single point with electric field gradients (5 atoms, 4,608 k-points): 36 s on 4 vCPUs (Intel Xeon).", "r²SCAN single point with electric field gradients on a coarser k-mesh as a check (5 atoms, 2,025 k-points): 12 s on 4 vCPUs (AMD EPYC).", "r²SCAN single point (5 atoms, 972 k-points): 17 s on 4 vCPUs (AMD EPYC).", "Together these used 4.3 vCPU-minutes."]}}